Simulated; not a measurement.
{"formula": "Ag2MnGeS4", "space_group": "I-4", "property": "band gap and magnetic moments under pressure", "method": {"name": "r²SCAN, from cells of slightly less and more volume with the shape and atoms relaxed, at 0 K", "program": "dft", "known_error": "In our tests of r²SCAN on nine mostly stiff crystals without moments, the gap's dE/d ln V was on average 1.0 eV from the measured one and its dE/dP 7 meV per GPa, though a soft crystal's error per GPa can be many times that, and those tests say nothing of a magnet's slopes."}, "notes": ["The remaining notes are on the crystal's structure and ground state.", "r²SCAN can choose the wrong magnetic order, or give one to a crystal that really has none."], "caution": "The crystal's structure or ground state is in some doubt; see the notes after the results.", "structure": {"cell": {"a": 5.735, "c": 10.742}, "sites": [["Ag", "2a", 0, 0, 0], ["Ag", "2c", 0, 0.5, 0.25], ["Mn", "2b", 0, 0, 0.5], ["Ge", "2d", 0, 0.5, 0.75], ["S", "8g", 0.2147, 0.2654, 0.6301]], "relaxed_in": "r²SCAN", "starting_structure": "a calculated one, made by putting other elements into a structure from the Materials Project or the Crystallography Open Database and relaxing it with the learned potential PET-OMat"}, "values": {"gap_slope_with_pressure_meV_per_GPa": 25.6, "gap_slope_with_log_volume_eV": -1.57, "least_direct_gap_slope_with_log_volume_eV": -1.56, "log_moment_slope_with_log_volume": 0.08, "hydrostatic_bulk_modulus_GPa": 61.6}, "ground_state": {"method": "r²SCAN", "program": "dft", "energy_above_hull_meV_per_atom": 0, "band_gap_eV": 1.56, "magnetic_order": "antiferromagnetic"}, "notes_on_the_results": {"notes": ["With 2% less and more volume (steps of 0.02 in ln V), and the shape and atoms relaxed, in the same magnetic order, the pressure changes by +1.29 and −1.17 GPa, which is a bulk modulus of 61.6 GPa. Each 1% of volume changes a by 0.31% and c by 0.38%.", "The r²SCAN gap changes by +32 meV when squeezed and by −31 meV when stretched, so dE/d ln V is −1.57 eV and dE/dP is 25.6 meV per GPa.", "The gap stays direct, so the least direct gap has nearly the same slope.", "The integral of the spin density's size, which is 0.62 μB per atom, changes by −0.17% when squeezed and by +0.15% when stretched, so d ln m/d ln V is 0.08.", "The remaining notes are on the crystal's structure and ground state.", "Without a U, the gap in r²SCAN of a compound with moments on an open d shell can be several times too narrow."]}, "run_times": {"this_property": ["r²SCAN relaxation in a fixed cell, 7 runs (16 atoms, 128 k-points, spin-polarised): from 19 s (2 steps) to 45 s (3 steps) on 16 vCPUs (AMD EPYC), summing to 4.0 min.", "r²SCAN single point with band energies, 3 runs (16 atoms, 128 k-points, bands at 53 k-points, spin-polarised): 37 to 41 s each on 16 vCPUs (AMD EPYC), summing to 1.9 min.", "Together these used 95 vCPU-minutes."]}}